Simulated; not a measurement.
{"formula": "Ti3Nb2Ir", "space_group": "Cmmm", "property": "electric field gradients and quadrupole couplings", "method": {"name": "r²SCAN", "program": "dft", "known_error": "These runs use's own PAW data, which differ from the ground state's."}, "notes": ["The gradients are for atoms at rest. Vzz is the tensor's principal value of largest size. A coupling is the size of eQVzz/h, for the isotope's tabulated quadrupole moment Q (Stone, IAEA, INDC(NDS)-0833, 2021). A site's number counts its element's sites in the structure's order.", "Spin–orbit coupling is left out, which can move the gradients at and beside Ir. In our tests it moved some heavy elements' by next to nothing, and Bi's in Bi₂Se₃ by over half."], "caution": "Some of these results are doubtful; see the notes after them.", "structure": {"cell": {"a": 4.424, "b": 13.378, "c": 6.631}, "sites": [["Ti", "4k", 0, 0, 0.2695], ["Ti", "8n", 0, 0.3304, 0.2668], ["Nb", "2b", 0.5, 0, 0], ["Nb", "2c", 0.5, 0, 0.5], ["Nb", "4i", 0, 0.1661, 0], ["Ir", "4j", 0, 0.1676, 0.5]], "relaxed_in": "r²SCAN", "starting_structure": "a calculated one from the Alexandria database"}, "values": {"sites": {"Ti1": {"Vzz_1e21_V_per_m2": -1.34, "asymmetry": 0.28, "isotope": "49Ti", "quadrupole_coupling_size_MHz": 7.98, "highest_NQR_line_MHz": 1.7}, "Ti2": {"Vzz_1e21_V_per_m2": 1.28, "asymmetry": 0.05, "isotope": "49Ti", "quadrupole_coupling_size_MHz": 7.61, "highest_NQR_line_MHz": 1.63}, "Nb1": {"Vzz_1e21_V_per_m2": -4.02, "asymmetry": 0.71, "isotope": "93Nb", "quadrupole_coupling_size_MHz": 31.1, "highest_NQR_line_MHz": 4.97}, "Nb2": {"Vzz_1e21_V_per_m2": 0.93, "asymmetry": 0.8, "isotope": "93Nb", "quadrupole_coupling_size_MHz": 7.21, "highest_NQR_line_MHz": 1.14}, "Nb3": {"Vzz_1e21_V_per_m2": -0.83, "asymmetry": 0.85, "isotope": "93Nb", "quadrupole_coupling_size_MHz": 6.45, "highest_NQR_line_MHz": 1.01}, "Ir": {"Vzz_1e21_V_per_m2": -4.71, "asymmetry": 0.1, "Vzz_axis": "along c", "isotope": "191Ir", "quadrupole_coupling_size_MHz": 92.9, "highest_NQR_line_MHz": 46.5}}}, "ground_state": {"method": "r²SCAN", "program": "dft", "energy_above_hull_meV_per_atom": 49, "magnetic_order": "none"}, "notes_on_the_results": {"notes": ["By Löwdin's projections in the DFT code, Ir's d orbitals hold 7.95 electrons, and dxy + dx²−y² − (dxz + dyz)/2 − dz² is 0.00, with z along the axis of Vzz. These counts move charge from anions to cations, so they compare only between sites with like neighbours, and to about 0.03 electron. A positive imbalance makes Vzz more positive, but uneven p orbitals, which aren't counted, often outweigh it.", "The gradient at Ir is less sure than the known error says.", "At Ti1, Ti2, Nb1, Nb2 and Nb3, a coarser mesh of k-points may change the gradient by up to a quarter, or by 0.04 × 10²¹ V/m² where it is small.", "Where the asymmetry is near 1, Vzz's sign and axis say little."]}, "run_times": {"this_property": ["r²SCAN single point with electric field gradients (12 atoms, 960 k-points): 3.4 min on 4 vCPUs (Intel Xeon).", "r²SCAN single point with electric field gradients on a coarser k-mesh as a check (12 atoms, 480 k-points): 27 s on 4 vCPUs (Intel Xeon).", "r²SCAN single point (12 atoms, 480 k-points): 14 s on 16 vCPUs (AMD EPYC).", "Together these used 19 vCPU-minutes."]}}